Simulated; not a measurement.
{"formula": "LaPSe4", "space_group": "P2_1/m", "property": "core-level shift in X-ray photoemission", "of": {"line": "Se 3d", "reference": "2H-NbSe₂, in space group 194"}, "method": {"name": "r²SCAN without spin–orbit coupling, with a core electron taken out of one atom in a supercell of 24 atoms, and the valence electrons relaxed (ΔSCF). Our own script subtracts the reference crystal's result", "program": "VASP 6.6.1, with our DFT code and pydefect 0.10.1 for a charged supercell's images", "known_error": "In our tests on 31 lines of mostly covalent crystals with a gap and no oxygen or halogen, it missed the measured shifts by 0.3 eV on average, usually too high, and by about 0.9 in diamond, AlN and ZnS, while in ionic oxides most shifts were about 1 eV too high."}, "notes": ["The hole leaves the supercell charged. The screening part includes a correction of +0.39 eV for its periodic images, with the electrons' permittivity of 5.0 to 6.6 that our DFT code gives in r²SCAN.", "Counted from the valence band's top, as the known error's measurements of such crystals are too, a shift tells as much of that top as of the atom's charge. Counted from the Fermi level, as most spectra are, the line would lie higher by up to that top's real distance from the conduction band. The top is r²SCAN's, whose error differs between kinds of state, so a small shift between two crystals with unlike tops may be the functional's.", "The sites of Se are numbered as the structure lists them, and a value without a site is the mean over its atoms.", "A positive shift is a higher binding energy than the reference's. The initial-state part is from the level's depth in the ground state, and the screening part is positive where the hole is screened less well than in the reference. Satellites, vibrations and surfaces are left out.", "The level's depth is from the crystal's own cell, and the screening part from two runs of the supercell with the same settings, with the hole and without. There the hole's atom is a species of its own, and the others may have softer PAW files.", "The reference was calculated at its measured structure.", "The remaining notes are on the crystal's structure and ground state.", "The gap in r²SCAN+rVV10 is typically 20 to 30% too narrow, by our tests."], "caution": "The crystal's structure or ground state is in some doubt; see the notes after the results.", "structure": {"cell": {"a": 6.877, "b": 6.819, "c": 7.355, "beta": 93.87}, "sites": [["La", "2e", 0.2149, 0.25, 0.435], ["P", "2e", 0.705, 0.25, 0.2842], ["Se", "2e", 0.4435, 0.25, 0.1047], ["Se", "2e", 0.6469, 0.25, 0.5808], ["Se", "4f", 0.1039, 0.0037, 0.7639]], "relaxed_in": "r²SCAN+rVV10", "starting_structure": "a calculated one from the Open Quantum Materials Database"}, "values": {"binding_energy_from_the_valence_band_top_eV": 53.41, "binding_energy_shift_eV": 0.31, "initial_state_part_eV": -0.48, "screening_part_eV": 0.79, "binding_energy_from_the_valence_band_top_by_site_eV": {"Se1": 53.22, "Se2": 53.6, "Se3": 53.41}, "binding_energy_shift_by_site_eV": {"Se1": 0.12, "Se2": 0.5, "Se3": 0.31}, "initial_state_part_by_site_eV": {"Se1": -0.72, "Se2": -0.24, "Se3": -0.48}, "screening_part_by_site_eV": {"Se1": 0.84, "Se2": 0.75, "Se3": 0.79}, "counted_from": "the valence band's top", "reference_counted_from": "the Fermi level"}, "ground_state": {"method": "r²SCAN+rVV10", "program": "our DFT code", "energy_above_hull_meV_per_atom": 37, "magnetic_order": "none"}, "notes_on_the_results": {"notes": ["The remaining notes are on the crystal's structure and ground state.", "The crystal's relaxation began in space group P-1 with 12 atoms in the primitive cell, and ended within 0.03 Å of the higher symmetry of space group P2_1/m.", "The crystal lies 37 meV per atom above another structure of this formula, one built by analogy with a form of LaPS₄, in space group I4_1/acd."]}, "run_times": {"this_property": ["Our DFT code, r²SCAN DFPT permittivity and Born charges with their ground state (12 atoms, 54 k-points, further k-points of its own for the field's response): 64 s on 16 vCPUs (Intel Xeon).", "pydefect, image-charge correction: 2 s on 4 vCPUs (AMD EPYC).", "Its runs, timed or not, include those on its reference."]}}